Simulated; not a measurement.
{"formula": "SrCoGe2O6", "space_group": "C2/c", "property": "altermagnetism and spin splitting", "method": {"name": "r²SCAN+U (U = 2.3 eV on Co)", "program": "dft", "known_error": "Its classing of a given order agreed with a second analysis for all 137 antiferromagnets in our tests, so it is as sure as the calculated order and structure."}, "notes": ["The remaining notes are on the crystal's structure and ground state.", "In our tests on oxides, the gap in r²SCAN with a U missed measured ones by 0.5 eV on average, and was about as often too wide as too narrow.", "r²SCAN+U can choose the wrong magnetic order, or give one to a crystal that really has none."], "caution": "The crystal's structure or ground state is in some doubt; see the notes after the results.", "structure": {"cell": {"a": 10.262, "b": 9.272, "c": 5.501, "beta": 105.54}, "sites": [["Sr", "4e", 0, 0.1945, 0.25], ["Co", "4e", 0, 0.5918, 0.25], ["Ge", "8f", 0.2188, 0.0962, 0.7889], ["O", "8f", 0.107, 0.4161, 0.1326], ["O", "8f", 0.1451, 0.0201, 0.0204], ["O", "8f", 0.1445, 0.2598, 0.6897]], "relaxed_in": "r²SCAN+U (U = 2.3 eV on Co)", "starting_structure": "a calculated one from the Materials Cloud three-dimensional crystals database, as copied in the data set Massive Atomic Diversity"}, "values": {"is_altermagnet": false, "largest_spin_moment_within_a_sphere_μB": 2.64}, "ground_state": {"method": "r²SCAN+U", "program": "dft", "energy_above_hull_meV_per_atom": 0, "magnetic_order": "antiferromagnetic"}, "notes_on_the_results": {"notes": ["In the calculated order, spins are parallel out to 5.50 Å, and opposed in all of the Co–Co pairs at 5.91 Å and in all at 6.92 Å. The real crystal's pattern can be another.", "It isn't an altermagnet, since a translation takes one spin's atoms to the other's, which makes the two spins' bands the same at every k-point. None of the orders that were searched is one.", "The remaining notes are on the crystal's structure and ground state.", "One compound that might be among its lowest competing phases, Co₂₉Ge₁₃O₅₆ (from the Materials Project, space group R3, with 98 atoms in its primitive cell), went uncalculated, so the energy above the hull may be too low."]}}